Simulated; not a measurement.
{"formula": "LiNpBr4", "space_group": "Imma", "property": "relaxed structure and formation energy", "method": {"name": "r²SCAN+rVV10", "program": "dft", "known_error": "On compounds of Pa to Cm in our tests, with or without rVV10, it missed over 50 measured formation enthalpies by 0.07 to 0.08 eV per atom and 147 volumes by 2.2% on average."}, "notes": ["A learned potential took the relaxation's first steps, and DFT finished it. No distortion of lower symmetry was looked for, except any that an order of spins or orbitals brings, so the crystal may be unstable against one.", "The values with spin–orbit coupling rest on a further run, with no atom moved and the spins started along c. All the others leave it out. With Pa to Cm we haven't tested the coupling's effect on the formation energy against measurement, and it can differ much between functionals and between programs.", "The hull is built from a list of measured and predicted phases of these elements, in the same method. Most of those were relaxed by a learned potential and then loosely by DFT, which in a few left the potential's cell as it was.", "In our tests the cohesive energies of Th to Cm missed by up to 1 eV per atom.", "A label such as Br1 counts that element's sites, in the structure's order.", "The formation energy is relative to bcc Li, α-Np and solid Br₂.", "A partly filled 5f shell has several states in r²SCAN, and a calculation can end in one that is up to 0.1 eV per atom above the lowest, with another gap and another ranking of the magnetic orders.", "The moments on neptunium are the spins alone, without the orbital moment, which opposes the spin and is usually as large or larger. The real moments on neptunium, and their order, may be quite different, or they may vanish.", "Neptunium has no stable isotope, so this crystal is radioactive.", "Its gap is called direct or indirect in the zone of the magnetic cell, which is twice as large as the crystal's primitive cell and folds its bands. r²SCAN puts the filled 5f levels of neptunium too high and the empty ones too low, so the real gap may be much wider than r²SCAN's, as it was by 1.5 to 2 eV in our tests of three dioxides.", "With spin–orbit coupling a gap in r²SCAN+rVV10 is usually too narrow, so it needn't be nearer the real one than the gap without.", "r²SCAN+rVV10 can choose the wrong magnetic order, or give one to a crystal that really has none."], "caution": "Some of these results are doubtful; see the notes after them.", "values": {"formation_energy_eV_per_atom": -1.811, "energy_above_hull_meV_per_atom": 69, "cohesive_energy_eV_per_atom": 3.89, "band_gap_eV": 1.88, "gap_is_direct": true, "least_direct_gap_eV": 1.88, "density_g_per_cm3": 4.99, "volume_Å3_per_atom": 31.25, "magnetic_order": "antiferromagnetic", "kind_of_order_is_decided_in_this_method": false, "net_moment_μB_per_formula_unit": 0.0, "formation_energy_with_spin_orbit_eV_per_atom": -1.768, "band_gap_with_spin_orbit_eV": 1.71, "dimensions_of_bonding": 3, "is_polar": false, "nearest_neighbours_Å": {"Li–Br": 2.7, "Np–Br": 2.85}, "neighbours": {"Li": "6 Br (4 at 2.70 and 2 at 2.84 Å) [LiBr₆ octahedron]", "Np": "6 Br (2 at 2.85 and 4 at 2.93 Å) [NpBr₆ octahedron, angles 83 to 97°]", "Br1": "2 Li at 2.70 Å and 1 Np at 2.85 Å", "Br2": "1 Li at 2.84 Å and 2 Np at 2.93 Å"}, "shortest_distances_of_other_pairs_Å": {"Li–Li": 3.87}, "lowest_mixture_of_other_formulas": [{"formula": "NpBr3", "space_group": "P6_3/m", "share_of_atoms": 0.667, "formation_energy_eV_per_atom": -1.952, "structure_is_from": "the Materials Project"}, {"formula": "LiBr", "space_group": "Fm-3m", "share_of_atoms": 0.333, "formation_energy_eV_per_atom": -1.736, "structure_is_from": "the Materials Project"}], "energy_above_that_mixture_meV_per_atom": 69}, "structure": {"cell": {"a": 7.74, "b": 8.741, "c": 11.086}, "sites": [["Li", "4c", 0.25, 0.25, 0.25], ["Np", "4a", 0, 0, 0], ["Br", "8h", 0, 0.0345, 0.2556], ["Br", "8i", 0.2511, 0.25, 0.9942]], "relaxed_in": "r²SCAN+rVV10", "before_relaxation": {"source": "a calculated one from the Alexandria database", "space_group": "Imma", "cell": {"a": 7.958, "b": 8.724, "c": 11.615}, "sites": [["Li", "4c", 0.25, 0.25, 0.25], ["Np", "4a", 0, 0, 0], ["Br", "8h", 0, 0.0348, 0.2444], ["Br", "8i", 0.2448, 0.25, 0.9975]]}}, "notes_on_the_results": {"notes": ["Through its 6 Br, Li shares edges with 2 Li and 4 Np. Through its 6 Br, Np shares edges with 4 Li and 2 Np.", "Another structure of this formula, one built by analogy with a form of LiUBr₄, in space group P-31m, lies 109 meV per atom above the crystal.", "Its orders lie further apart than couplings of spins could put them, mostly by their fillings of the 5f orbitals, so the order is in doubt."]}, "run_times": {"relaxation_and_ground_state": ["The learned potential PET-OMat, first guess at the structure, which DFT may not use (12 atoms): 11 s on 4 vCPUs (AMD EPYC).", "r²SCAN+rVV10 single point, 4 runs (12 atoms, spin-polarised): from 40 s (3×3×3 k-mesh, light settings) to 90 s (3×3×3 k-mesh) on 4 vCPUs (Intel Xeon), summing to 4.5 min.", "r²SCAN+rVV10 single point, 8 runs (spin-polarised): from 37 s (24 atoms, 16 k-points, light settings) to 6.5 min (24 atoms, 64 k-points) on 16 vCPUs (Intel Xeon), summing to 17 min.", "r²SCAN+rVV10 relaxation (12 atoms, 3×3×3 k-mesh, spin-polarised, 8 steps): 2.1 min on 16 vCPUs (Intel Xeon).", "r²SCAN+rVV10 single point with band energies, 3 runs (24 atoms, spin-polarised): from 83 s (15 k-points, bands at 10 k-points) to 3.8 min (64 k-points, bands at 29 k-points) on 16 vCPUs (Intel Xeon), summing to 7.8 min.", "r²SCAN+rVV10+SOC single point with band energies, 2 runs (24 atoms, 15 k-points): 35 min (with a search for the band edges over many further k-points) and 36 min (bands at 10 k-points) on 16 vCPUs.", "Together these used 26 vCPU-hours."]}}